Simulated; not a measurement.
{"formula": "ScF3", "space_group": "Pm-3m", "property": "relaxed structure and ground state", "method": {"name": "vdW-DF2", "program": "VASP 6.6.1", "in_general": "The crystal is relaxed with density functional theory in VASP, a plane-wave PAW code, using vdW-DF2, a nonlocal van der Waals functional, with spin. DFT starts from a learned potential's guess (PET-MAD or PET-OMat) where that lies near the starting structure, and from the starting structure too where the guess goes far. A few collinear magnetic orders are tried wherever a moment survives, and the relaxation keeps the starting symmetry unless such an order lowers it. All this is at 0 K, for perfectly ordered crystals, without zero-point energy, spin–orbit coupling or a Hubbard U. VASP gives the energies, forces and stresses, and our own optimiser moves the atoms and the cell, with the stress corrected for the finite cutoff."}, "structure": {"cell": {"a": 4.094}, "sites": [["Sc", "1a", 0, 0, 0], ["F", "3d", 0.5, 0, 0]], "relaxed_in": "vdW-DF2", "starting_structure": "a measured one from the Crystallography Open Database", "before_relaxation": {"space_group": "Pm-3m", "cell": {"a": 4.012}, "sites": [["Sc", "1a", 0, 0, 0], ["F", "3d", 0.5, 0, 0]]}}, "values": {"volume_Å3_per_atom": 17.15, "density_g_per_cm3": 2.47, "formation_energy_eV_per_atom": -4.256, "band_gap_eV": 6.02, "least_direct_gap_eV": 6.53, "magnetic_order": "none"}, "measured": ["Measured at 300 K: a = 4.012 Å (Hu et al., Journal of the American Chemical Society, 2014; COD 4127282). The relaxed volume is 6.3% larger."], "notes_on_the_results": {"notes": ["Relaxed ScF₃: space group Pm-3m, 4 atoms in the primitive cell, 17.15 Å³ per atom, 2.47 g/cm³", "Neighbours: Sc has 6 F at 2.05 Å [ScF₆ octahedron]. F has 2 Sc at 2.05 Å (180° apart).", "Formation energy: −4.256 eV per atom, from hcp Sc (space group P6_3/mmc) and F₂ molecules.", "Magnetism: no moments survive from a start with parallel spins.", "Band gap (vdW-DF2): 6.02 eV, indirect, from R to Γ. The least direct gap is 6.53 eV, at Γ."]}, "run_times": {"this_calculation": ["VASP, vdW-DF2 single point, 2 runs (4 atoms): 15 s (250 k-points) and 16 s (54 k-points, spin-polarised, light settings) on 16 vCPUs.", "The learned potential PET-OMat, finite-difference Hessian to precondition DFT's relaxation (4 atoms): 11 s on 4 vCPUs (Intel Xeon).", "VASP, vdW-DF2 relaxation (4 atoms, 54 k-points, 3 steps): 32 s on 16 vCPUs (AMD EPYC).", "VASP, vdW-DF2 single point with band energies (4 atoms, 128 k-points, bands at 52 k-points): 29 s on 16 vCPUs (AMD EPYC).", "Together these used 25 vCPU-minutes."]}}